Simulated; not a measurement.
{"series": "Cu–S pairs in conductors", "what_changes": "the host", "about": "These values are gathered from the members' own records, and the series may have further members that aren't given here. A pair of members is compared in the methods that have both. The methods disagree on it if two put it in opposite orders, each by more than any stated margin, and it's otherwise too close to tell if one is within that margin. Signs are counted likewise. A percentage is null where the mean size is within the margin. Agreement between methods doesn't show that they're right.", "quantities": [{"quantity": "the greatest binding energy among the forms calculated, positive where the two attract, in eV", "methods_and_checks": [{"for": ["Al, with Cu (in place of Al) and S (off-centre in a vacancy of Al)"], "about": "Plane-wave PAW DFT in VASP 6.6.1, at 0 K and with no zero-point energy, in one periodic supercell of the ideal crystal. The learned potential PET-MAD proposed starts, and r²SCAN relaxed them. PBEsol and RPBE are single points on those structures, scaled to each one's own volume, and might themselves prefer others. r²SCAN is corrected to a denser k-mesh, on which the other two ran self-consistently. All three share r²SCAN's correction for elastic images. Against five measured pairs of substitutional metals in Cu and Ag, r²SCAN's mean error is 0.03 eV (29%), and it missed our mark on their differences, so close members may be out of order. It binds six measured pairs with interstitial guests in Nb and Ta 8 to 80% too weakly, which met our mark for two interstitials, and missed it for an interstitial with a substitutional guest. Compounds haven't been checked. In three tests in Al and Cu, a larger cell moved r²SCAN's values by 0.001 to 0.08 eV (2 to 60%)."}, {"for": ["Mo, with Cu (in place of Mo) and S (in place of Mo)", "Ru, with Cu (in place of Ru) and S (in place of Ru)"], "about": "Plane-wave PAW DFT in VASP 6.6.1, at 0 K and with no zero-point energy, in one periodic supercell of the ideal crystal. The learned potential PET-MAD proposed starts, and r²SCAN relaxed them. PBEsol and RPBE are single points on those structures, scaled to each one's own volume, and might themselves prefer others. All three share r²SCAN's corrections for a denser k-mesh and for elastic images. Against five measured pairs of substitutional metals in Cu and Ag, r²SCAN's mean error is 0.03 eV (29%), and it missed our mark on their differences, so close members may be out of order. It binds six measured pairs with interstitial guests in Nb and Ta 8 to 80% too weakly, which met our mark for two interstitials, and missed it for an interstitial with a substitutional guest. Compounds haven't been checked. In three tests in Al and Cu, a larger cell moved r²SCAN's values by 0.001 to 0.08 eV (2 to 60%)."}], "members": [{"member": "Al, with Cu (in place of Al) and S (off-centre in a vacancy of Al)", "note": "r²SCAN's are 2.34 Å apart. Its own record lists doubts.", "r²SCAN": 0.121, "PBEsol": 0.088, "RPBE": 0.052}, {"member": "Mo, with Cu (in place of Mo) and S (in place of Mo)", "note": "r²SCAN's are 3.06 Å apart. Its own record lists doubts.", "r²SCAN": 0.275, "PBEsol": 0.278, "RPBE": 0.235}, {"member": "Ru, with Cu (in place of Ru) and S (in place of Ru)", "note": "r²SCAN's are 2.99 Å apart.", "r²SCAN": 0.393, "PBEsol": 0.387, "RPBE": 0.37}], "agreement": {"margin": 0.02, "all methods": {"on_each_member's_sign": {"agree": 3, "disagree": 0}, "on_each_pair's_order": {"agree": 3, "disagree": 0}}, "PBEsol against r²SCAN": {"on_each_member's_sign": {"agree": 3, "disagree": 0}, "on_each_pair's_order": {"agree": 3, "disagree": 0}, "mean_difference": -0.012, "mean_absolute_difference_as_percent_of_the_mean_size": 5.3, "mean_absolute_difference_in_changes_between_members_as_percent_of_their_mean_size": 13.2}, "RPBE against r²SCAN": {"on_each_member's_sign": {"agree": 3, "disagree": 0}, "on_each_pair's_order": {"agree": 3, "disagree": 0}, "mean_difference": -0.044, "mean_absolute_difference_as_percent_of_the_mean_size": 16.7, "mean_absolute_difference_in_changes_between_members_as_percent_of_their_mean_size": 16.9}}}, {"quantity": "the binding energy of the closest form calculated (r²SCAN's lowest of any within 0.15 Å of the least distance), positive where the two attract, in eV", "methods_and_checks": [{"for": ["Al, with Cu (in place of Al) and S (off-centre in a vacancy of Al)"], "about": "Plane-wave PAW DFT in VASP 6.6.1, at 0 K and with no zero-point energy, in one periodic supercell of the ideal crystal. The learned potential PET-MAD proposed starts, and r²SCAN relaxed them. PBEsol and RPBE are single points on those structures, scaled to each one's own volume, and might themselves prefer others. r²SCAN is corrected to a denser k-mesh, on which the other two ran self-consistently. All three share r²SCAN's correction for elastic images. Against five measured pairs of substitutional metals in Cu and Ag, r²SCAN's mean error is 0.03 eV (29%), and it missed our mark on their differences, so close members may be out of order. It binds six measured pairs with interstitial guests in Nb and Ta 8 to 80% too weakly, which met our mark for two interstitials, and missed it for an interstitial with a substitutional guest. Compounds haven't been checked. In three tests in Al and Cu, a larger cell moved r²SCAN's values by 0.001 to 0.08 eV (2 to 60%)."}, {"for": ["Mo, with Cu (in place of Mo) and S (in place of Mo)", "Ru, with Cu (in place of Ru) and S (in place of Ru)"], "about": "Plane-wave PAW DFT in VASP 6.6.1, at 0 K and with no zero-point energy, in one periodic supercell of the ideal crystal. The learned potential PET-MAD proposed starts, and r²SCAN relaxed them. PBEsol and RPBE are single points on those structures, scaled to each one's own volume, and might themselves prefer others. All three share r²SCAN's corrections for a denser k-mesh and for elastic images. Against five measured pairs of substitutional metals in Cu and Ag, r²SCAN's mean error is 0.03 eV (29%), and it missed our mark on their differences, so close members may be out of order. It binds six measured pairs with interstitial guests in Nb and Ta 8 to 80% too weakly, which met our mark for two interstitials, and missed it for an interstitial with a substitutional guest. Compounds haven't been checked. In three tests in Al and Cu, a larger cell moved r²SCAN's values by 0.001 to 0.08 eV (2 to 60%)."}], "members": [{"member": "Al, with Cu (in place of Al) and S (off-centre in a vacancy of Al)", "note": "r²SCAN's are 2.34 Å apart. Its own record lists doubts.", "r²SCAN": 0.121, "PBEsol": 0.088, "RPBE": 0.052}, {"member": "Mo, with Cu (in place of Mo) and S (in place of Mo)", "note": "r²SCAN's are 2.36 Å apart. Its own record lists doubts.", "r²SCAN": 0.062, "PBEsol": -0.057, "RPBE": -0.016}, {"member": "Ru, with Cu (in place of Ru) and S (in place of Ru)", "note": "r²SCAN's are 2.36 Å apart.", "r²SCAN": 0.116, "PBEsol": 0.09, "RPBE": 0.075}], "agreement": {"margin": 0.02, "all methods": {"on_each_member's_sign": {"agree": 2, "disagree": 1}, "on_each_pair's_order": {"agree": 2, "disagree": 0, "too_close_to_tell": 1}}, "PBEsol against r²SCAN": {"on_each_member's_sign": {"agree": 2, "disagree": 1}, "on_each_pair's_order": {"agree": 2, "disagree": 0, "too_close_to_tell": 1}, "mean_difference": -0.0593, "mean_absolute_difference_as_percent_of_the_mean_size": 59.5, "mean_absolute_difference_in_changes_between_members_as_percent_of_their_mean_size": 157.6}, "RPBE against r²SCAN": {"on_each_member's_sign": {"agree": 2, "disagree": 0, "too_close_to_tell": 1}, "on_each_pair's_order": {"agree": 2, "disagree": 0, "too_close_to_tell": 1}, "mean_difference": -0.0627, "mean_absolute_difference_as_percent_of_the_mean_size": 62.9, "mean_absolute_difference_in_changes_between_members_as_percent_of_their_mean_size": 62.7}}}]}